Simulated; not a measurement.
{"formula": "LiCuP2O6", "space_group": "C2/c", "property": "orbital make-up of the electronic states", "method": {"name": "r²SCAN, with Löwdin's projections of the states", "program": "our DFT code", "known_error": "In our tests on 61 crystals, our DFT code and VASP agreed within 0.05 eV on a centre and 1 point on a share nine times in ten, but another choice of orbitals often changes a share by 10 to 60% of itself, and typically moves a centre by 0.1 eV, or by 0.3 for an early metal's d and 0.7 for a metal's p."}, "notes": ["Our DFT code projects the states on free atoms' orbitals, made orthogonal by Löwdin's method, and our own script averages over energy, so counts and shares are approximate.", "A shell's centre is the mean energy of the middle 80% of its filled states, over all its element's atoms, and its marks are the means around their 10% and 90% points. Its count includes its share of the bonds, so a formally empty shell has one too.", "Energies are from the valence-band top, and states are counted down to −12 eV. A shell may have gaps between its marks, so its centre is a mean and needn't be a level. Weight in a distant band can pull a mark far out, and the centre too.", "The shares of the highest filled and the lowest empty state are means over any states that are degenerate with them. Those within 0.3 eV can differ, since a flatter band nearby can outweigh that state.", "The remaining notes are on the crystal's structure and ground state.", "r²SCAN binds monovalent Cu in oxides too weakly against divalent Cu and the metal, by about 0.1 eV for each Cu atom in our test against measurement. So it makes Cu₂O unstable against CuO and Cu, though the real one is stable.", "r²SCAN puts Cu's and Ag's filled d levels too high, so such a compound's gap is typically 0.8 to 1.5 eV too narrow, and can close."], "caution": "Some of these results are doubtful; see the notes after them.", "structure": {"cell": {"a": 10.274, "b": 10.638, "c": 4.702, "beta": 111.28}, "sites": [["Li", "4e", 0, 0.2301, 0.25], ["Cu", "4e", 0, 0.9023, 0.25], ["P", "8f", 0.2134, 0.4143, 0.7431], ["O", "8f", 0.1213, 0.3081, 0.6009], ["O", "8f", 0.1304, 0.1061, 0.1516], ["O", "8f", 0.1748, 0.4646, 0.0228]], "relaxed_in": "r²SCAN", "starting_structure": "a calculated one from the Materials Project"}, "values": {"filled_shells": {"Cu 3d": {"electrons_per_atom": 9.8, "centre_eV": -0.89, "lower_mark_eV": -2.1, "upper_mark_eV": -0.4}, "P 3p": {"electrons_per_atom": 1.0, "centre_eV": -7.98, "lower_mark_eV": -11.2, "upper_mark_eV": -4.5}, "O 2p": {"electrons_per_atom": 4.8, "centre_eV": -5.84, "lower_mark_eV": -9.0, "upper_mark_eV": -3.7}}, "shares_within_0.3_eV_of_the_valence_band_top_percent": {"Cu 3d": 78, "O 2p": 10, "P 3p": 1, "the rest": 11}, "shares_within_0.3_eV_of_the_conduction_band_bottom_percent": {"Cu 3d": 12, "O 2p": 6, "P 3p": 1, "the rest": 81}, "shares_of_the_highest_filled_state_percent": {"Cu 3d": 78, "O 2p": 12, "the rest": 10}, "shares_of_the_lowest_empty_state_percent": {"Cu 3d": 13, "O 2p": 5, "P 3p": 1, "the rest": 81}}, "ground_state": {"method": "r²SCAN", "program": "our DFT code", "energy_above_hull_meV_per_atom": 69, "magnetic_order": "none"}, "notes_on_the_results": {"notes": ["What a shell has below the lowest energy that is counted, as in the 2s bands of N, O and F, is left out, so its count can be short. That limit may run through a band here, so the marks and centres of P 3p may depend on it.", "The rest of the states lies in shells that aren't named, such as most elements' outer s, or in no orbital, as between the atoms. At the conduction-band bottom it is so large that the named shells are a poor description. Most metals' empty p shells aren't projected on, so their neighbours' counts and shares take in part of that weight.", "The remaining notes are on the crystal's structure and ground state.", "Learned potentials relaxed some other structures of this formula and put them higher, and DFT didn't calculate them, so one may still be lower."]}, "run_times": {"this_property": ["Our DFT code, r²SCAN single point with density of states (20 atoms, 96 k-points, 832-point k-mesh for the density of states): 18 s on 16 vCPUs (AMD EPYC)."]}}